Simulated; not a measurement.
{"material": "amorphous Si₀.₉Hf₀.₁O₁.₄₅N₀.₃₆ on 4H-SiC", "family": "amorphous insulators on GaN and silicon carbide", "design": {"channel": "4H-SiC", "host": "Si", "guest": "Hf", "share": 0.1, "nitrogen": 0.2}, "what": "one periodic stack of amorphous Si₀.₉Hf₀.₁O₁.₄₅N₀.₃₆ and 4H-SiC(0001), with two interfaces", "formula": "Hf4C120H24N16O66Si155", "method": "Quenched from the melt with the learned potential PET-MAD, and partly relaxed in r²SCAN with the channel's inner planes held. The barriers use this stack's line-up, HSE06 edges for the channel, and dielectric-dependent PBE0 edges for the vibrating glass. The channel is two mirrored halves, whose backs are capped with hydrogen and face each other across a gap.", "check_against_measurements": {"summary": "Barriers for holes were compared with 18 photoemission values from three groups, mostly of simple oxides on GaN. A change of insulator within one group's values was 0.63 eV off, against 1.03 eV for predicting no change, but among the metal oxides alone it was hardly better than predicting no change. Barriers for electrons failed the same check (1.6 eV off, no better than no change), and oxynitrides, the interface's own dipole and the other properties are unchecked.", "properties": {"barrier for holes": {"bar": "missed, with an error in a change of 0.63 eV, where 0.5 was allowed and predicting no change gives 1.03", "least_change_taken_as_resolved": "0.65 eV"}}, "failed": {"barrier for electrons": "an error in a change of 1.63 eV, against a bar of 0.50 and 1.60 for predicting no change"}}, "known_limit": "Against 12 measured cases on GaN and SiC, ten of this method's conduction edges were within about 0.8 eV, as often high as low. MgO's was about 3 eV too low, and that of an oxide of Al and Ti 1.5 eV too high. So a change in the barrier for electrons between insulators was no better than predicting none.", "caveats": ["By our own rule, a cell is partly crystallised if its cations' strongest Bragg peak is over half a perfect crystal's. Glassy ones have 0.15 to 0.4 of it, and some lie between.", "The hybrid's gaps of these glasses can miss those of real films by about 2 eV either way. Silica's is 9.9 eV against a measured 8.9 (Afanas'ev and Stesmans, 2000), and MgO's barriers on GaN are 2.3 eV for holes and 0.1 for electrons, against a measured 1.2 and 2.8 (Supardan and colleagues, 2019)."], "against_photoemission": "This very pair wasn't compared. In the check's SiO₂ on 4H-SiC, the insulator's conduction edge over the channel's valence edge is 0.13 eV above one group's measured value, and the barrier for holes is 0.88 eV above one group's measured value. Nitrogen moves the valence edge, and this design may miss by another amount.", "quench_ps": 13.8, "partly_crystallised": false, "strongest_bragg_peak_of_the_cations": 0.196, "barriers_ev": {"electrons": 2.622, "holes": 1.828}, "r2scan_gap_at_one_k_point_ev": 1.383, "largest_force_left_ev_angstrom": 0.034, "structure_from_learned_potential": {"lattice_angstrom": [[9.228, 5.328, 0.0], [-9.228, 5.328, 0.0], [0.0, 0.0, 45.403]], "sites_fractional": [["Si", 0.0001, 0.5016, 0.6018], ["Si", 0.1661, 0.838, 0.6064], ["Si", 0.0012, 0.0087, 0.6019], ["Si", 0.1663, 0.3397, 0.6028], ["Si", 0.3326, 0.6717, 0.603], ["Si", 0.3384, 0.1778, 0.604], ["Si", 0.5015, 0.507, 0.6044], ["Si", 0.6766, 0.8372, 0.6041], ["Si", 0.5088, 0.0109, 0.6055], ["Si", 0.6715, 0.3409, 0.6035], ["Si", 0.8354, 0.6656, 0.6017], ["Si", 0.8376, 0.1736, 0.6022], ["C", 0.1668, 0.6731, 0.5899], ["C", 0.3362, 0.0052, 0.5923], ["C", 0.1702, 0.1734, 0.5898], ["C", 0.335, 0.5052, 0.5901], ["C", 0.5058, 0.8392, 0.592], ["C", 0.5045, 0.3412, 0.5901], ["C", 0.6688, 0.6691, 0.5897], ["C", 0.8339, 0.0051, 0.5887], ["C", 0.6698, 0.1731, 0.5898], ["C", 0.8355, 0.5019, 0.5876], ["C", 0.0022, 0.8388, 0.5906], ["C", 0.0024, 0.3376, 0.5877], ["Si", 0.1664, 0.6681, 0.5482], ["Si", 0.3337, 0.0006, 0.5492], ["Si", 0.1674, 0.1679, 0.548], ["Si", 0.3335, 0.5008, 0.5482], ["Si", 0.5014, 0.8348, 0.5489], ["Si", 0.501, 0.335, 0.5483], ["Si", 0.6666, 0.6667, 0.5481], ["Si", 0.833, 0.0006, 0.5476], ["Si", 0.667, 0.1678, 0.5482], ["Si", 0.8334, 0.4997, 0.5472], ["Si", 0.0009, 0.8341, 0.5484], ["Si", 0.0003, 0.334, 0.5472], ["C", 0.1667, 0.5, 0.5344], ["C", 0.3333, 0.8333, 0.5344], ["C", 0.1667, 1.0, 0.5344], ["C", 0.3333, 0.3333, 0.5344], ["C", 0.5, 0.6667, 0.5344], ["C", 0.5, 0.1667, 0.5344], ["C", 0.6667, 0.5, 0.5344], ["C", 0.8333, 0.8333, 0.5344], ["C", 0.6667, 1.0, 0.5344], ["C", 0.8333, 0.3333, 0.5344], ["C", 0.0, 0.6667, 0.5344], ["C", 0.0, 0.1667, 0.5344], ["Si", 0.1667, 0.5, 0.4927], ["Si", 0.3333, 0.8333, 0.4927], ["Si", 0.1667, 1.0, 0.4927], ["Si", 0.3333, 0.3333, 0.4927], ["Si", 0.5, 0.6667, 0.4927], ["Si", 0.5, 0.1667, 0.4927], ["Si", 0.6667, 0.5, 0.4927], ["Si", 0.8333, 0.8333, 0.4927], ["Si", 0.6667, 1.0, 0.4927], ["Si", 0.8333, 0.3333, 0.4927], ["Si", 0.0, 0.6667, 0.4927], ["Si", 0.0, 0.1667, 0.4927], ["C", 0.1667, 0.6667, 0.4788], ["C", 0.3333, 0.0, 0.4788], ["C", 0.1667, 0.1667, 0.4788], ["C", 0.3333, 0.5, 0.4788], ["C", 0.5, 0.8333, 0.4788], ["C", 0.5, 0.3333, 0.4788], ["C", 0.6667, 0.6667, 0.4788], ["C", 0.8333, 0.0, 0.4788], ["C", 0.6667, 0.1667, 0.4788], ["C", 0.8333, 0.5, 0.4788], ["C", 0.0, 0.8333, 0.4788], ["C", 0.0, 0.3333, 0.4788], ["Si", 0.1667, 0.6667, 0.4372], ["Si", 0.3333, 0.0, 0.4372], ["Si", 0.1667, 0.1667, 0.4372], ["Si", 0.3333, 0.5, 0.4372], ["Si", 0.5, 0.8333, 0.4372], ["Si", 0.5, 0.3333, 0.4372], ["Si", 0.6667, 0.6667, 0.4372], ["Si", 0.8333, 0.0, 0.4372], ["Si", 0.6667, 0.1667, 0.4372], ["Si", 0.8333, 0.5, 0.4372], ["Si", 0.0, 0.8333, 0.4372], ["Si", 0.0, 0.3333, 0.4372], ["C", 1.0, 0.5, 0.4235], ["C", 0.1667, 0.8333, 0.4235], ["C", 0.0, 0.0, 0.4235], ["C", 0.1667, 0.3333, 0.4235], ["C", 0.3333, 0.6667, 0.4235], ["C", 0.3333, 0.1667, 0.4235], ["C", 0.5, 0.5, 0.4235], ["C", 0.6667, 0.8333, 0.4235], ["C", 0.5, 1.0, 0.4235], ["C", 0.6667, 0.3333, 0.4235], ["C", 0.8333, 0.6667, 0.4235], ["C", 0.8333, 0.1667, 0.4235], ["Si", 1.0, 0.5, 0.3818], ["Si", 0.1667, 0.8333, 0.3818], ["Si", 0.0, 0.0, 0.3818], ["Si", 0.1667, 0.3333, 0.3818], ["Si", 0.3333, 0.6667, 0.3818], ["Si", 0.3333, 0.1667, 0.3818], ["Si", 0.5, 0.5, 0.3818], ["Si", 0.6667, 0.8333, 0.3818], ["Si", 0.5, 1.0, 0.3818], ["Si", 0.6667, 0.3333, 0.3818], ["Si", 0.8333, 0.6667, 0.3818], ["Si", 0.8333, 0.1667, 0.3818], ["C", 0.1667, 0.6667, 0.3679], ["C", 0.3333, 0.0, 0.3679], ["C", 0.1667, 0.1667, 0.3679], ["C", 0.3333, 0.5, 0.3679], ["C", 0.5, 0.8333, 0.3679], ["C", 0.5, 0.3333, 0.3679], ["C", 0.6667, 0.6667, 0.3679], ["C", 0.8333, 0.0, 0.3679], ["C", 0.6667, 0.1667, 0.3679], ["C", 0.8333, 0.5, 0.3679], ["C", 0.0, 0.8333, 0.3679], ["C", 0.0, 0.3333, 0.3679], ["H", 0.1667, 0.6667, 0.3443], ["H", 0.3333, 0.0, 0.3443], ["H", 0.1667, 0.1667, 0.3443], ["H", 0.3333, 0.5, 0.3443], ["H", 0.5, 0.8333, 0.3443], ["H", 0.5, 0.3333, 0.3443], ["H", 0.6667, 0.6667, 0.3443], ["H", 0.8333, 0.0, 0.3443], ["H", 0.6667, 0.1667, 0.3443], ["H", 0.8333, 0.5, 0.3443], ["H", 0.0, 0.8333, 0.3443], ["H", 0.0, 0.3333, 0.3443], ["Si", 0.0002, 0.5015, 0.0076], ["Si", 0.1599, 0.8319, 0.0009], ["Si", 0.9953, 0.0029, 0.0021], ["Si", 0.1758, 0.341, 0.9997], ["Si", 0.3318, 0.6682, 0.9976], ["Si", 0.3247, 0.1626, 0.9989], ["Si", 0.5044, 0.5086, 0.9986], ["Si", 0.6635, 0.8405, 0.9982], ["Si", 0.4882, 0.9967, 0.0007], ["Si", 0.6647, 0.3275, 0.9971], ["Si", 0.8376, 0.6765, 0.0001], ["Si", 0.8316, 0.1664, 0.0006], ["C", 0.1669, 0.6664, 0.0144], ["C", 0.3288, 0.0008, 0.0152], ["C", 0.1653, 0.1707, 0.0147], ["C", 0.3382, 0.5074, 0.0135], ["C", 0.4949, 0.834, 0.0131], ["C", 0.4999, 0.335, 0.0105], ["C", 0.6688, 0.6732, 0.0131], ["C", 0.828, 0.0017, 0.0147], ["C", 0.662, 0.1643, 0.0131], ["C", 0.8303, 0.5003, 0.0119], ["C", 0.9979, 0.8367, 0.0155], ["C", 0.0014, 0.3343, 0.0134], ["Si", 0.168, 0.6672, 0.0562], ["Si", 0.3326, 0.0006, 0.0558], ["Si", 0.1672, 0.1674, 0.0556], ["Si", 0.335, 0.5017, 0.0551], ["Si", 0.4991, 0.8331, 0.055], ["Si", 0.4998, 0.3333, 0.0541], ["Si", 0.667, 0.6685, 0.0549], ["Si", 0.8316, 0.9996, 0.0557], ["Si", 0.6649, 0.1655, 0.0552], ["Si", 0.8318, 0.4999, 0.0556], ["Si", 0.9997, 0.8344, 0.0561], ["Si", 0.0007, 0.3328, 0.0561], ["C", 0.1667, 0.5, 0.0692], ["C", 0.3333, 0.8333, 0.0692], ["C", 0.1667, 1.0, 0.0692], ["C", 0.3333, 0.3333, 0.0692], ["C", 0.5, 0.6667, 0.0692], ["C", 0.5, 0.1667, 0.0692], ["C", 0.6667, 0.5, 0.0692], ["C", 0.8333, 0.8333, 0.0692], ["C", 0.6667, 1.0, 0.0692], ["C", 0.8333, 0.3333, 0.0692], ["C", 0.0, 0.6667, 0.0692], ["C", 0.0, 0.1667, 0.0692], ["Si", 0.1667, 0.5, 0.1109], ["Si", 0.3333, 0.8333, 0.1109], ["Si", 0.1667, 1.0, 0.1109], ["Si", 0.3333, 0.3333, 0.1109], ["Si", 0.5, 0.6667, 0.1109], ["Si", 0.5, 0.1667, 0.1109], ["Si", 0.6667, 0.5, 0.1109], ["Si", 0.8333, 0.8333, 0.1109], ["Si", 0.6667, 1.0, 0.1109], ["Si", 0.8333, 0.3333, 0.1109], ["Si", 0.0, 0.6667, 0.1109], ["Si", 0.0, 0.1667, 0.1109], ["C", 0.1667, 0.6667, 0.1248], ["C", 0.3333, 0.0, 0.1248], ["C", 0.1667, 0.1667, 0.1248], ["C", 0.3333, 0.5, 0.1248], ["C", 0.5, 0.8333, 0.1248], ["C", 0.5, 0.3333, 0.1248], ["C", 0.6667, 0.6667, 0.1248], ["C", 0.8333, 0.0, 0.1248], ["C", 0.6667, 0.1667, 0.1248], ["C", 0.8333, 0.5, 0.1248], ["C", 0.0, 0.8333, 0.1248], ["C", 0.0, 0.3333, 0.1248], ["Si", 0.1667, 0.6667, 0.1664], ["Si", 0.3333, 0.0, 0.1664], ["Si", 0.1667, 0.1667, 0.1664], ["Si", 0.3333, 0.5, 0.1664], ["Si", 0.5, 0.8333, 0.1664], ["Si", 0.5, 0.3333, 0.1664], ["Si", 0.6667, 0.6667, 0.1664], ["Si", 0.8333, 0.0, 0.1664], ["Si", 0.6667, 0.1667, 0.1664], ["Si", 0.8333, 0.5, 0.1664], ["Si", 0.0, 0.8333, 0.1664], ["Si", 0.0, 0.3333, 0.1664], ["C", 1.0, 0.5, 0.1801], ["C", 0.1667, 0.8333, 0.1801], ["C", 0.0, 0.0, 0.1801], ["C", 0.1667, 0.3333, 0.1801], ["C", 0.3333, 0.6667, 0.1801], ["C", 0.3333, 0.1667, 0.1801], ["C", 0.5, 0.5, 0.1801], ["C", 0.6667, 0.8333, 0.1801], ["C", 0.5, 1.0, 0.1801], ["C", 0.6667, 0.3333, 0.1801], ["C", 0.8333, 0.6667, 0.1801], ["C", 0.8333, 0.1667, 0.1801], ["Si", 1.0, 0.5, 0.2218], ["Si", 0.1667, 0.8333, 0.2218], ["Si", 0.0, 0.0, 0.2218], ["Si", 0.1667, 0.3333, 0.2218], ["Si", 0.3333, 0.6667, 0.2218], ["Si", 0.3333, 0.1667, 0.2218], ["Si", 0.5, 0.5, 0.2218], ["Si", 0.6667, 0.8333, 0.2218], ["Si", 0.5, 1.0, 0.2218], ["Si", 0.6667, 0.3333, 0.2218], ["Si", 0.8333, 0.6667, 0.2218], ["Si", 0.8333, 0.1667, 0.2218], ["C", 0.1667, 0.6667, 0.2357], ["C", 0.3333, 0.0, 0.2357], ["C", 0.1667, 0.1667, 0.2357], ["C", 0.3333, 0.5, 0.2357], ["C", 0.5, 0.8333, 0.2357], ["C", 0.5, 0.3333, 0.2357], ["C", 0.6667, 0.6667, 0.2357], ["C", 0.8333, 0.0, 0.2357], ["C", 0.6667, 0.1667, 0.2357], ["C", 0.8333, 0.5, 0.2357], ["C", 0.0, 0.8333, 0.2357], ["C", 0.0, 0.3333, 0.2357], ["H", 0.1667, 0.6667, 0.2593], ["H", 0.3333, 0.0, 0.2593], ["H", 0.1667, 0.1667, 0.2593], ["H", 0.3333, 0.5, 0.2593], ["H", 0.5, 0.8333, 0.2593], ["H", 0.5, 0.3333, 0.2593], ["H", 0.6667, 0.6667, 0.2593], ["H", 0.8333, 0.0, 0.2593], ["H", 0.6667, 0.1667, 0.2593], ["H", 0.8333, 0.5, 0.2593], ["H", 0.0, 0.8333, 0.2593], ["H", 0.0, 0.3333, 0.2593], ["O", 0.2863, 0.9492, 0.9154], ["O", 0.4561, 0.1519, 0.6851], ["O", 0.871, 0.1455, 0.7319], ["Si", 0.2739, 0.7451, 0.7675], ["Hf", 0.5777, 0.5745, 0.8823], ["Si", 0.1424, 0.8652, 0.8373], ["O", 0.2122, 0.0257, 0.772], ["O", 0.7113, 0.417, 0.7362], ["Si", 0.326, 0.3822, 0.7272], ["N", 0.9809, 0.4804, 0.64], ["N", 0.3666, 0.441, 0.8934], ["O", 0.402, 0.8111, 0.8891], ["Si", 0.4854, 0.7072, 0.7235], ["Si", 0.5823, 0.6133, 0.8081], ["N", 0.0216, 0.8273, 0.8084], ["O", 0.329, 0.6678, 0.9612], ["O", 0.1573, 0.8518, 0.7046], ["Si", 0.2023, 0.7373, 0.7173], ["O", 0.8903, 0.562, 0.7781], ["N", 0.2993, 0.1322, 0.9618], ["O", 0.0553, 0.1038, 0.8034], ["O", 0.453, 0.6469, 0.7986], ["O", 0.4949, 0.5203, 0.6402], ["N", 0.6457, 0.8408, 0.9605], ["Si", 0.339, 0.201, 0.6746], ["O", 0.6319, 0.0557, 0.7], ["O", 0.6819, 0.3085, 0.9611], ["Hf", 0.1306, 0.1588, 0.9422], ["Si", 0.0834, 0.2431, 0.8219], ["Si", 0.9987, 0.3072, 0.7226], ["O", 0.6905, 0.3617, 0.6398], ["O", 0.9911, 0.0185, 0.6374], ["N", 0.3537, 0.7433, 0.7345], ["Si", 0.618, 0.6889, 0.9426], ["N", 0.1962, 0.3533, 0.9629], ["O", 0.8922, 0.3661, 0.9234], ["Si", 0.9975, 0.3348, 0.6525], ["Si", 0.253, 0.7436, 0.6614], ["Si", 0.2662, 0.6917, 0.8709], ["N", 0.7825, 0.2692, 0.7779], ["O", 0.1762, 0.7425, 0.8501], ["O", 0.9784, 0.0098, 0.9671], ["Si", 0.8086, 0.2656, 0.8119], ["O", 0.3759, 0.2939, 0.749], ["Hf", 0.2749, 0.4995, 0.9285], ["N", 0.2176, 0.1442, 0.9017], ["O", 0.2928, 0.0047, 0.8257], ["O", 0.4407, 0.5485, 0.7378], ["O", 0.8462, 0.6879, 0.9645], ["O", 0.1559, 0.5744, 0.8986], ["N", 0.7378, 0.7097, 0.787], ["O", 0.386, 0.8694, 0.6807], ["O", 0.4769, 0.6627, 0.6882], ["Si", 0.1051, 0.8962, 0.6753], ["Si", 0.215, 0.2831, 0.886], ["O", 0.1453, 0.3475, 0.6385], ["O", 0.3748, 0.9013, 0.7825], ["Si", 0.0523, 0.9718, 0.7853], ["O", 0.6097, 0.6593, 0.8429], ["O", 0.6326, 0.5361, 0.6891], ["O", 0.1056, 0.3002, 0.91], ["O", 0.7118, 0.8355, 0.6396], ["Si", 0.8668, 0.666, 0.8004], ["Si", 0.7597, 0.2344, 0.9413], ["O", 0.4823, 0.1799, 0.7846], ["Si", 0.2917, 0.5632, 0.8125], ["Si", 0.7447, 0.0093, 0.714], ["Si", 0.7524, 0.5448, 0.7114], ["Si", 0.4872, 0.5234, 0.6757], ["O", 0.9686, 0.4293, 0.7368], ["O", 0.2091, 0.6273, 0.7936], ["O", 0.3168, 0.6742, 0.6387], ["O", 0.1473, 0.2445, 0.8535], ["O", 0.9311, 0.8299, 0.6756], ["O", 0.7146, 0.2904, 0.8361], ["Si", 0.158, 0.9708, 0.899], ["Si", 0.341, 0.0266, 0.7913], ["O", 0.8276, 0.9951, 0.6857], ["O", 0.352, 0.2114, 0.639], ["O", 0.0928, 0.9094, 0.8669], ["O", 0.859, 0.5267, 0.688], ["O", 0.4512, 0.982, 0.9633], ["Si", 0.5092, 0.0375, 0.6766], ["O", 0.4956, 0.6822, 0.9185], ["N", 0.1545, 0.8195, 0.9649], ["O", 0.1585, 0.3374, 0.7326], ["O", 0.0144, 0.8954, 0.9207], ["O", 0.8376, 0.1798, 0.9649], ["O", 0.858, 0.1898, 0.6381], ["O", 0.1311, 0.7242, 0.75], ["O", 0.1663, 0.6312, 0.6884], ["Si", 0.7782, 0.7917, 0.7525], ["O", 0.9271, 0.2359, 0.8265], ["O", 0.8386, 0.6395, 0.6369], ["N", 0.1662, 0.8301, 0.6455], ["O", 0.6473, 0.4361, 0.8752], ["O", 0.6547, 0.0932, 0.9215], ["Si", 0.894, 0.7292, 0.93], ["O", 0.9136, 0.4677, 0.8697], ["Si", 0.8377, 0.4167, 0.7581], ["Si", 0.8592, 0.9158, 0.6598], ["Si", 0.8401, 0.5027, 0.6528], ["O", 0.5371, 0.0396, 0.6411], ["O", 0.9577, 0.6339, 0.9159], ["Si", 0.4748, 0.3229, 0.7776], ["O", 0.1777, 0.0697, 0.6803], ["O", 0.9383, 0.932, 0.7586], ["O", 0.2007, 0.3907, 0.8057], ["O", 0.81, 0.6921, 0.7299], ["O", 0.8209, 0.5803, 0.8315], ["O", 0.9958, 0.3195, 0.6872], ["O", 0.5231, 0.5379, 0.9624], ["Hf", 0.5098, 0.8848, 0.9293], ["Si", 0.2852, 0.971, 0.9517], ["N", 0.7292, 0.6853, 0.9164], ["Si", 0.9747, 0.506, 0.9025], ["Si", 0.7671, 0.4434, 0.8534], ["N", 0.3577, 0.3576, 0.6906], ["N", 0.663, 0.8429, 0.734], ["O", 0.2964, 0.5933, 0.8477], ["N", 0.5268, 0.4384, 0.803]]}, "structure_after_r2scan": {"lattice_angstrom": [[9.228, 5.328, 0.0], [-9.228, 5.328, 0.0], [0.0, 0.0, 45.403]], "sites_fractional": [["Si", 0.0, 0.4967, 0.6018], ["Si", 0.1663, 0.833, 0.6063], ["Si", 0.0009, 0.004, 0.6022], ["Si", 0.1661, 0.3354, 0.6028], ["Si", 0.3332, 0.6676, 0.6027], ["Si", 0.3377, 0.1721, 0.6041], ["Si", 0.5003, 0.5017, 0.6043], ["Si", 0.6762, 0.8325, 0.604], ["Si", 0.5086, 0.0057, 0.6056], ["Si", 0.6706, 0.3362, 0.6034], ["Si", 0.8349, 0.6612, 0.6018], ["Si", 0.8369, 0.1687, 0.6022], ["C", 0.1668, 0.6687, 0.5898], ["C", 0.3362, 0.0011, 0.5922], ["C", 0.17, 0.1693, 0.59], ["C", 0.3347, 0.5014, 0.5899], ["C", 0.5058, 0.8354, 0.5918], ["C", 0.5033, 0.3365, 0.5902], ["C", 0.668, 0.6644, 0.5897], ["C", 0.834, 0.0012, 0.5887], ["C", 0.6693, 0.169, 0.5899], ["C", 0.8353, 0.4981, 0.5876], ["C", 0.0017, 0.8348, 0.5907], ["C", 0.0021, 0.3333, 0.5876], ["Si", 0.1662, 0.6673, 0.5483], ["Si", 0.3337, 0.9998, 0.5493], ["Si", 0.1673, 0.1673, 0.5482], ["Si", 0.3334, 0.5, 0.5482], ["Si", 0.5016, 0.8342, 0.549], ["Si", 0.5009, 0.3342, 0.5484], ["Si", 0.6664, 0.6658, 0.5482], ["Si", 0.8329, 0.0, 0.5477], ["Si", 0.6669, 0.1671, 0.5483], ["Si", 0.8334, 0.4991, 0.5472], ["Si", 0.0008, 0.8334, 0.5485], ["Si", 0.0002, 0.3333, 0.5472], ["C", 0.1667, 0.5, 0.5344], ["C", 0.3333, 0.8333, 0.5344], ["C", 0.1667, 1.0, 0.5344], ["C", 0.3333, 0.3333, 0.5344], ["C", 0.5, 0.6667, 0.5344], ["C", 0.5, 0.1667, 0.5344], ["C", 0.6667, 0.5, 0.5344], ["C", 0.8333, 0.8333, 0.5344], ["C", 0.6667, 1.0, 0.5344], ["C", 0.8333, 0.3333, 0.5344], ["C", 0.0, 0.6667, 0.5344], ["C", 0.0, 0.1667, 0.5344], ["Si", 0.1667, 0.5, 0.4927], ["Si", 0.3333, 0.8333, 0.4927], ["Si", 0.1667, 1.0, 0.4927], ["Si", 0.3333, 0.3333, 0.4927], ["Si", 0.5, 0.6667, 0.4927], ["Si", 0.5, 0.1667, 0.4927], ["Si", 0.6667, 0.5, 0.4927], ["Si", 0.8333, 0.8333, 0.4927], ["Si", 0.6667, 1.0, 0.4927], ["Si", 0.8333, 0.3333, 0.4927], ["Si", 0.0, 0.6667, 0.4927], ["Si", 0.0, 0.1667, 0.4927], ["C", 0.1667, 0.6667, 0.4788], ["C", 0.3333, 0.0, 0.4788], ["C", 0.1667, 0.1667, 0.4788], ["C", 0.3333, 0.5, 0.4788], ["C", 0.5, 0.8333, 0.4788], ["C", 0.5, 0.3333, 0.4788], ["C", 0.6667, 0.6667, 0.4788], ["C", 0.8333, 0.0, 0.4788], ["C", 0.6667, 0.1667, 0.4788], ["C", 0.8333, 0.5, 0.4788], ["C", 0.0, 0.8333, 0.4788], ["C", 0.0, 0.3333, 0.4788], ["Si", 0.1667, 0.6667, 0.4372], ["Si", 0.3333, 0.0, 0.4372], ["Si", 0.1667, 0.1667, 0.4372], ["Si", 0.3333, 0.5, 0.4372], ["Si", 0.5, 0.8333, 0.4372], ["Si", 0.5, 0.3333, 0.4372], ["Si", 0.6667, 0.6667, 0.4372], ["Si", 0.8333, 0.0, 0.4372], ["Si", 0.6667, 0.1667, 0.4372], ["Si", 0.8333, 0.5, 0.4372], ["Si", 0.0, 0.8333, 0.4372], ["Si", 0.0, 0.3333, 0.4372], ["C", 1.0, 0.5, 0.4235], ["C", 0.1667, 0.8333, 0.4235], ["C", 0.0, 0.0, 0.4235], ["C", 0.1667, 0.3333, 0.4235], ["C", 0.3333, 0.6667, 0.4235], ["C", 0.3333, 0.1667, 0.4235], ["C", 0.5, 0.5, 0.4235], ["C", 0.6667, 0.8333, 0.4235], ["C", 0.5, 1.0, 0.4235], ["C", 0.6667, 0.3333, 0.4235], ["C", 0.8333, 0.6667, 0.4235], ["C", 0.8333, 0.1667, 0.4235], ["Si", 1.0, 0.5, 0.3818], ["Si", 0.1667, 0.8333, 0.3818], ["Si", 0.0, 0.0, 0.3818], ["Si", 0.1667, 0.3333, 0.3818], ["Si", 0.3333, 0.6667, 0.3818], ["Si", 0.3333, 0.1667, 0.3818], ["Si", 0.5, 0.5, 0.3818], ["Si", 0.6667, 0.8333, 0.3818], ["Si", 0.5, 1.0, 0.3818], ["Si", 0.6667, 0.3333, 0.3818], ["Si", 0.8333, 0.6667, 0.3818], ["Si", 0.8333, 0.1667, 0.3818], ["C", 0.1667, 0.6667, 0.3679], ["C", 0.3333, 0.0, 0.3679], ["C", 0.1667, 0.1667, 0.3679], ["C", 0.3333, 0.5, 0.3679], ["C", 0.5, 0.8333, 0.3679], ["C", 0.5, 0.3333, 0.3679], ["C", 0.6667, 0.6667, 0.3679], ["C", 0.8333, 0.0, 0.3679], ["C", 0.6667, 0.1667, 0.3679], ["C", 0.8333, 0.5, 0.3679], ["C", 0.0, 0.8333, 0.3679], ["C", 0.0, 0.3333, 0.3679], ["H", 0.1667, 0.6667, 0.3443], ["H", 0.3333, 0.0, 0.3443], ["H", 0.1667, 0.1667, 0.3443], ["H", 0.3333, 0.5, 0.3443], ["H", 0.5, 0.8333, 0.3443], ["H", 0.5, 0.3333, 0.3443], ["H", 0.6667, 0.6667, 0.3443], ["H", 0.8333, 0.0, 0.3443], ["H", 0.6667, 0.1667, 0.3443], ["H", 0.8333, 0.5, 0.3443], ["H", 0.0, 0.8333, 0.3443], ["H", 0.0, 0.3333, 0.3443], ["Si", 0.9989, 0.4986, 0.0072], ["Si", 0.1588, 0.8278, 0.001], ["Si", 0.9935, 0.9985, 0.0019], ["Si", 0.1737, 0.3364, 0.9996], ["Si", 0.3301, 0.6645, 0.9974], ["Si", 0.3244, 0.1591, 0.999], ["Si", 0.5025, 0.5038, 0.9986], ["Si", 0.6621, 0.8355, 0.9979], ["Si", 0.4879, 0.9934, 0.0011], ["Si", 0.6634, 0.3231, 0.9972], ["Si", 0.836, 0.6717, 0.0002], ["Si", 0.8295, 0.162, 0.0009], ["C", 0.1655, 0.663, 0.0145], ["C", 0.3284, 0.9977, 0.0154], ["C", 0.1641, 0.1666, 0.0146], ["C", 0.3366, 0.5036, 0.0134], ["C", 0.4943, 0.8307, 0.013], ["C", 0.499, 0.3317, 0.0105], ["C", 0.6674, 0.6689, 0.0131], ["C", 0.8268, 0.9977, 0.0147], ["C", 0.661, 0.161, 0.0135], ["C", 0.8286, 0.4965, 0.0121], ["C", 0.9967, 0.833, 0.0154], ["C", 0.9996, 0.3311, 0.0134], ["Si", 0.1676, 0.6664, 0.0561], ["Si", 0.3324, 0.0, 0.0558], ["Si", 0.1669, 0.1668, 0.0554], ["Si", 0.3347, 0.5012, 0.0549], ["Si", 0.4989, 0.8323, 0.0549], ["Si", 0.4996, 0.3326, 0.054], ["Si", 0.6669, 0.6681, 0.0548], ["Si", 0.8311, 0.9987, 0.0556], ["Si", 0.6645, 0.1648, 0.0552], ["Si", 0.8317, 0.4992, 0.0556], ["Si", 0.9995, 0.8339, 0.0559], ["Si", 0.0006, 0.3327, 0.056], ["C", 0.1667, 0.5, 0.0692], ["C", 0.3333, 0.8333, 0.0692], ["C", 0.1667, 1.0, 0.0692], ["C", 0.3333, 0.3333, 0.0692], ["C", 0.5, 0.6667, 0.0692], ["C", 0.5, 0.1667, 0.0692], ["C", 0.6667, 0.5, 0.0692], ["C", 0.8333, 0.8333, 0.0692], ["C", 0.6667, 1.0, 0.0692], ["C", 0.8333, 0.3333, 0.0692], ["C", 0.0, 0.6667, 0.0692], ["C", 0.0, 0.1667, 0.0692], ["Si", 0.1667, 0.5, 0.1109], ["Si", 0.3333, 0.8333, 0.1109], ["Si", 0.1667, 1.0, 0.1109], ["Si", 0.3333, 0.3333, 0.1109], ["Si", 0.5, 0.6667, 0.1109], ["Si", 0.5, 0.1667, 0.1109], ["Si", 0.6667, 0.5, 0.1109], ["Si", 0.8333, 0.8333, 0.1109], ["Si", 0.6667, 1.0, 0.1109], ["Si", 0.8333, 0.3333, 0.1109], ["Si", 0.0, 0.6667, 0.1109], ["Si", 0.0, 0.1667, 0.1109], ["C", 0.1667, 0.6667, 0.1248], ["C", 0.3333, 0.0, 0.1248], ["C", 0.1667, 0.1667, 0.1248], ["C", 0.3333, 0.5, 0.1248], ["C", 0.5, 0.8333, 0.1248], ["C", 0.5, 0.3333, 0.1248], ["C", 0.6667, 0.6667, 0.1248], ["C", 0.8333, 0.0, 0.1248], ["C", 0.6667, 0.1667, 0.1248], ["C", 0.8333, 0.5, 0.1248], ["C", 0.0, 0.8333, 0.1248], ["C", 0.0, 0.3333, 0.1248], ["Si", 0.1667, 0.6667, 0.1664], ["Si", 0.3333, 0.0, 0.1664], ["Si", 0.1667, 0.1667, 0.1664], ["Si", 0.3333, 0.5, 0.1664], ["Si", 0.5, 0.8333, 0.1664], ["Si", 0.5, 0.3333, 0.1664], ["Si", 0.6667, 0.6667, 0.1664], ["Si", 0.8333, 0.0, 0.1664], ["Si", 0.6667, 0.1667, 0.1664], ["Si", 0.8333, 0.5, 0.1664], ["Si", 0.0, 0.8333, 0.1664], ["Si", 0.0, 0.3333, 0.1664], ["C", 1.0, 0.5, 0.1801], ["C", 0.1667, 0.8333, 0.1801], ["C", 0.0, 0.0, 0.1801], ["C", 0.1667, 0.3333, 0.1801], ["C", 0.3333, 0.6667, 0.1801], ["C", 0.3333, 0.1667, 0.1801], ["C", 0.5, 0.5, 0.1801], ["C", 0.6667, 0.8333, 0.1801], ["C", 0.5, 1.0, 0.1801], ["C", 0.6667, 0.3333, 0.1801], ["C", 0.8333, 0.6667, 0.1801], ["C", 0.8333, 0.1667, 0.1801], ["Si", 1.0, 0.5, 0.2218], ["Si", 0.1667, 0.8333, 0.2218], ["Si", 0.0, 0.0, 0.2218], ["Si", 0.1667, 0.3333, 0.2218], ["Si", 0.3333, 0.6667, 0.2218], ["Si", 0.3333, 0.1667, 0.2218], ["Si", 0.5, 0.5, 0.2218], ["Si", 0.6667, 0.8333, 0.2218], ["Si", 0.5, 1.0, 0.2218], ["Si", 0.6667, 0.3333, 0.2218], ["Si", 0.8333, 0.6667, 0.2218], ["Si", 0.8333, 0.1667, 0.2218], ["C", 0.1667, 0.6667, 0.2357], ["C", 0.3333, 0.0, 0.2357], ["C", 0.1667, 0.1667, 0.2357], ["C", 0.3333, 0.5, 0.2357], ["C", 0.5, 0.8333, 0.2357], ["C", 0.5, 0.3333, 0.2357], ["C", 0.6667, 0.6667, 0.2357], ["C", 0.8333, 0.0, 0.2357], ["C", 0.6667, 0.1667, 0.2357], ["C", 0.8333, 0.5, 0.2357], ["C", 0.0, 0.8333, 0.2357], ["C", 0.0, 0.3333, 0.2357], ["H", 0.1667, 0.6667, 0.2593], ["H", 0.3333, 0.0, 0.2593], ["H", 0.1667, 0.1667, 0.2593], ["H", 0.3333, 0.5, 0.2593], ["H", 0.5, 0.8333, 0.2593], ["H", 0.5, 0.3333, 0.2593], ["H", 0.6667, 0.6667, 0.2593], ["H", 0.8333, 0.0, 0.2593], ["H", 0.6667, 0.1667, 0.2593], ["H", 0.8333, 0.5, 0.2593], ["H", 0.0, 0.8333, 0.2593], ["H", 0.0, 0.3333, 0.2593], ["O", 0.2877, 0.942, 0.9158], ["O", 0.4571, 0.1383, 0.6853], ["O", 0.87, 0.1262, 0.7323], ["Si", 0.2666, 0.7211, 0.767], ["Hf", 0.5717, 0.5535, 0.8825], ["Si", 0.1309, 0.8378, 0.8374], ["O", 0.202, 0.9954, 0.7721], ["O", 0.7087, 0.3989, 0.7346], ["Si", 0.324, 0.3635, 0.7273], ["N", 0.9795, 0.4719, 0.6399], ["N", 0.3611, 0.4256, 0.8937], ["O", 0.3852, 0.7875, 0.8892], ["Si", 0.4809, 0.6872, 0.7236], ["Si", 0.572, 0.5885, 0.8085], ["N", 0.0087, 0.8008, 0.8091], ["O", 0.3269, 0.6628, 0.9607], ["O", 0.1513, 0.831, 0.7045], ["Si", 0.1962, 0.716, 0.7169], ["O", 0.8832, 0.5387, 0.7777], ["N", 0.2985, 0.1256, 0.962], ["O", 0.0583, 0.0814, 0.805], ["O", 0.4441, 0.6239, 0.799], ["O", 0.4916, 0.5077, 0.6402], ["N", 0.6409, 0.8295, 0.9602], ["Si", 0.3391, 0.1858, 0.6748], ["O", 0.6298, 0.0392, 0.7005], ["O", 0.6774, 0.2985, 0.9614], ["Hf", 0.1297, 0.1499, 0.9423], ["Si", 0.0745, 0.2206, 0.8216], ["Si", 0.9954, 0.2882, 0.7226], ["O", 0.6895, 0.3552, 0.6397], ["O", 0.9916, 0.0114, 0.6378], ["N", 0.346, 0.7189, 0.7341], ["Si", 0.6153, 0.679, 0.9422], ["N", 0.1929, 0.3446, 0.9628], ["O", 0.8824, 0.3465, 0.9232], ["Si", 0.9963, 0.3267, 0.6526], ["Si", 0.2515, 0.7324, 0.6612], ["Si", 0.2528, 0.6665, 0.8706], ["N", 0.7628, 0.2442, 0.777], ["O", 0.1572, 0.7101, 0.8499], ["O", 0.9767, 0.0025, 0.9669], ["Si", 0.7951, 0.2387, 0.8106], ["O", 0.3676, 0.2713, 0.7496], ["Hf", 0.2719, 0.4883, 0.9282], ["N", 0.2076, 0.1274, 0.9013], ["O", 0.2834, 0.973, 0.8256], ["O", 0.4398, 0.5293, 0.738], ["O", 0.8454, 0.6789, 0.9647], ["O", 0.1435, 0.5519, 0.8983], ["N", 0.7257, 0.6811, 0.7868], ["O", 0.3841, 0.856, 0.6809], ["O", 0.4732, 0.6448, 0.6883], ["Si", 0.1035, 0.8824, 0.6755], ["Si", 0.2085, 0.2683, 0.8859], ["O", 0.1447, 0.3412, 0.6386], ["O", 0.3704, 0.8777, 0.7817], ["Si", 0.0446, 0.9468, 0.7861], ["O", 0.6031, 0.6374, 0.8432], ["O", 0.6342, 0.5236, 0.6882], ["O", 0.1035, 0.2892, 0.9103], ["O", 0.7126, 0.8282, 0.6394], ["Si", 0.8555, 0.6388, 0.8002], ["Si", 0.7496, 0.2184, 0.9416], ["O", 0.4698, 0.1551, 0.7858], ["Si", 0.2818, 0.5399, 0.8123], ["Si", 0.7412, 0.991, 0.7145], ["Si", 0.7516, 0.53, 0.711], ["Si", 0.4862, 0.508, 0.6756], ["O", 0.9641, 0.4076, 0.7375], ["O", 0.2005, 0.6053, 0.7934], ["O", 0.318, 0.6671, 0.6383], ["O", 0.1342, 0.2311, 0.854], ["O", 0.9303, 0.8196, 0.6756], ["O", 0.7056, 0.2624, 0.8362], ["Si", 0.1543, 0.9554, 0.8991], ["Si", 0.3318, 0.9986, 0.7913], ["O", 0.8247, 0.9801, 0.6861], ["O", 0.3499, 0.1967, 0.6393], ["O", 0.0897, 0.8884, 0.8674], ["O", 0.8616, 0.5179, 0.6877], ["O", 0.451, 0.9762, 0.9639], ["Si", 0.5088, 0.0231, 0.6768], ["O", 0.4925, 0.6695, 0.9181], ["N", 0.1581, 0.8133, 0.9652], ["O", 0.1563, 0.3193, 0.732], ["O", 0.0124, 0.8783, 0.9211], ["O", 0.8298, 0.167, 0.9652], ["O", 0.8574, 0.1825, 0.6381], ["O", 0.124, 0.701, 0.7495], ["O", 0.1646, 0.6153, 0.6875], ["Si", 0.7702, 0.7697, 0.7529], ["O", 0.9141, 0.2056, 0.8239], ["O", 0.8385, 0.6323, 0.6369], ["N", 0.1656, 0.8201, 0.6454], ["O", 0.6348, 0.4105, 0.8752], ["O", 0.6438, 0.0762, 0.922], ["Si", 0.8892, 0.7131, 0.9299], ["O", 0.9008, 0.4449, 0.8697], ["Si", 0.8286, 0.3938, 0.7575], ["Si", 0.859, 0.9059, 0.6597], ["Si", 0.8399, 0.4951, 0.6526], ["O", 0.537, 0.0282, 0.6412], ["O", 0.9511, 0.6146, 0.9165], ["Si", 0.4593, 0.2966, 0.7792], ["O", 0.1785, 0.0553, 0.6815], ["O", 0.9282, 0.9105, 0.7601], ["O", 0.1899, 0.3679, 0.8052], ["O", 0.807, 0.6755, 0.7299], ["O", 0.8068, 0.5501, 0.8309], ["O", 0.991, 0.3039, 0.6872], ["O", 0.519, 0.5289, 0.9623], ["Hf", 0.4964, 0.8667, 0.9296], ["Si", 0.2872, 0.9661, 0.952], ["N", 0.7247, 0.6688, 0.9163], ["Si", 0.9636, 0.4851, 0.9023], ["Si", 0.7532, 0.4153, 0.8531], ["N", 0.3594, 0.3422, 0.6908], ["N", 0.6577, 0.8238, 0.7343], ["O", 0.2854, 0.5693, 0.8476], ["N", 0.5113, 0.4119, 0.8047]]}, "definitions": "The barrier for holes is the channel's valence edge less the insulator's, and that for electrons is the insulator's conduction edge less the channel's. By our own rule, the glass's valence edge passes over one filled level for every 20 anions, which in oxides usually puts it 0.2 to 0.7 eV under the highest, and with nitrogen can put it further. Its conduction edge passes over up to as many empty levels that are spread over fewer than ten atoms.", "run_times": ["r²SCAN and HSE06 on the channel's crystal (8 atoms): 8 s on 16 vCPUs (Intel Xeon).", "melt, quench and vibrations of the glass with PET-MAD, 6 runs (113 atoms): 2,670 to 3,103 s each on 4 vCPUs (AMD EPYC).", "r²SCAN relaxation of the glass in the DFT code, 6 runs (113 atoms): 217 to 506 s each on 16 vCPUs (Intel Xeon).", "levels of the glass in the DFT code, once with HSE06 and twice with dielectric-dependent PBE0, 6 runs (113 atoms): 261 to 676 s each on 16 vCPUs (Intel Xeon).", "melt and quench of the insulator on the channel with PET-MAD, 10 runs (289 atoms): 1,515 to 3,102 s each on 16 vCPUs (AMD EPYC).", "r²SCAN relaxation of the stack in the DFT code, 10 runs (385 atoms): 220 to 1,001 s each on 16 vCPUs (Intel Xeon)."]}